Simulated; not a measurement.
{"material": "amorphous SiO₂/largely crystalline HfO₂ with an oxide layer of 75% Lu and 25% Ti", "family": "dipole layers between amorphous silica and largely crystalline hafnia", "design": {"dopant": "Lu", "codopant": "Ti", "share": 25}, "added_cations_1e14_per_cm2": {"Lu": 5.44, "Ti": 1.81}, "method": "Learned potentials made this structure. NEP89 quenched the two films, and PET-MAD relaxed them, and then, with every mass set to 25 u, melted the middle of the stack at 5000 K, held it at 3200 K for 4.5 ps, cooled it to 1400 K in 9 ps and then to 100 K, and relaxed it. r²SCAN at 500 eV (PAW, Γ point, dipole correction) then relaxed it for up to 12 steps, towards 0.12 eV/Å. Atoms tagged 0 stayed where the potentials put them, and those tagged 2 moved as one body. The undoped stacks' and crystalline oxides' values were calculated beforehand in the DFT code, with the same PAW files. A threshold shift is the vacuum step of a blank, which is the same stack with a layer of HfO₂, less this stack's.", "check_against_measurements": "This method missed its check: for six elements, differences between mean shifts were 0.32 V off, where 0.25 was allowed and predicting no change gives 0.44. That supports a large change's direction, and not its size. The other quantities are unchecked. No measured shift was compared for Lu. Measured with Ti alone, in other stacks: about +0.25 V for 1 nm of its oxide (Maeng et al., Applied Physics Letters 96, 082905, 2010).", "limits": "There is no silicon channel, gate metal or fixed charge, and the layer was put at the interface by hand. The potentials have no explicit long-range electrostatics. PET-MAD's energies favour large dipoles more than r²SCAN's do, so it probably exaggerates differences between layers. The slab's free faces can set its gap. The melt's height is fixed by an assumed volume for each oxide, which the added thickness mostly repeats.", "note": "This is one small glass. Its step scatters from glass to glass by 0.6 to 1.2 V, depending on the layer, so only the mean of many is a prediction. A state's shares are as the DFT code divides it among the atoms, and another division would give other shares.", "zero_of_the_shifts": "The blank only adds HfO₂ to HfO₂, which should shift nothing, yet its vacuum step lies 0.26 ± 0.05 V from that of the stack with no layer, for an unknown cause. So the zero of these shifts is unsure by about that much, and those from the blank were mostly more negative than the measured ones. This layer's mean shift is negative from the blank and positive from the stack with no layer, so the calculation doesn't show which way it moves a threshold.", "threshold_shift_of_all_cells_V": {"mean": -0.221, "standard_error": 0.071, "cells": 128, "mean_from_the_stack_with_no_layer": 0.044}, "r2SCAN": {"vacuum_step_hafnia_less_silica_eV": -0.564, "slab_gap_eV": 3.149, "highest_filled_state_shares": {"Si": 0.0, "O": 0.95, "Hf": 0.04, "Lu": 0.0, "Ti": 0.0}, "lowest_empty_state_shares": {"Si": 0.0, "O": 0.23, "Hf": 0.04, "Lu": 0.02, "Ti": 0.71}, "threshold_shift_V": -1.062, "largest_force_left_eV_per_angstrom": 0.107, "dopants": {"Lu": {"effective_coordination_number": 5.26, "oxygen_bond_angstrom": 2.213, "share_of_its_oxygens_on_Si": 0.5, "share_of_its_oxygens_on_Hf": 0.46}, "Ti": {"effective_coordination_number": 4.58, "oxygen_bond_angstrom": 1.887, "share_of_its_oxygens_on_Si": 0.0, "share_of_its_oxygens_on_Hf": 0.89}}, "Si_O_Si_bridges": 43, "oxygens_on_one_Si": 10, "O_O_bonds": 0}, "structure_from_the_learned_potentials": {"cell_angstrom": [10.5, 10.5, 29.0], "elements": "Si Si O O Si O O Si O Si Si Si O O O O Si Si O O O O Si O O O O O Si O Si O O O O O Si O Si O Si O O O O O O O O O Si O Si Si Si Si O Si O O O O O Si Si O O O O O O Si O O O O O O Hf O O O O O Hf O O Hf O Hf O O Hf O O O Hf Hf O Hf Hf O O Hf O O O O Hf Hf O Hf Hf Hf O O O O Hf O O O O O O O Hf O Hf Hf O O Hf O O O O Hf Hf Hf O Hf O O O Lu O Lu Lu Ti O O Ti O O O Lu O O Lu O Lu O O O", "tags": "100111101110010111010010101001011010100111000111111010001110000100111010112212212112222221111121121222211212222121211112221111112122212121211122111111111111111111111", "positions_angstrom": [[1.107, 6.503, 12.783], [10.06, 7.42, 6.252], [2.42, 7.739, 7.391], [3.59, 7.947, 9.69], [0.741, 0.274, 11.692], [0.708, 3.473, 9.456], [6.425, 3.345, 10.502], [6.4, 3.985, 6.799], [5.275, 9.706, 10.046], [3.051, 1.802, 11.655], [6.227, 2.128, 11.576], [7.18, 6.887, 5.946], [9.618, 8.591, 7.304], [3.425, 9.335, 11.957], [2.889, 2.609, 8.315], [0.982, 9.886, 10.339], [10.116, 2.942, 10.508], [7.641, 3.958, 9.583], [6.654, 5.325, 5.856], [2.045, 0.841, 12.612], [2.307, 5.9, 5.595], [6.117, 7.909, 5.216], [3.376, 4.687, 11.537], [0.992, 3.598, 6.789], [3.94, 4.437, 9.998], [8.722, 7.001, 5.387], [7.973, 5.095, 13.004], [6.251, 1.048, 8.363], [8.091, 9.01, 7.669], [7.009, 0.805, 10.952], [3.432, 8.661, 8.241], [2.63, 1.234, 10.224], [1.14, 9.761, 14.984], [0.709, 1.144, 8.236], [8.76, 2.793, 9.656], [4.889, 4.062, 7.368], [8.993, 5.294, 11.789], [2.571, 5.163, 8.07], [4.986, 8.916, 5.841], [4.629, 4.79, 12.506], [1.746, 0.307, 9.229], [10.147, 6.388, 12.009], [0.806, 8.001, 5.348], [0.138, 6.085, 7.013], [6.625, 2.439, 6.218], [7.034, 2.206, 12.973], [9.247, 2.924, 16.171], [3.707, 4.321, 18.255], [4.658, 1.759, 11.846], [8.245, 5.289, 10.336], [4.396, 8.643, 10.93], [2.778, 10.134, 8.234], [0.117, 9.122, 13.93], [1.266, 2.675, 8.124], [3.678, 4.028, 8.435], [6.469, 0.862, 6.738], [2.536, 3.304, 11.886], [5.447, 8.143, 13.404], [2.537, 6.675, 17.122], [7.447, 4.266, 7.998], [7.717, 10.283, 6.682], [4.834, 8.659, 7.447], [3.55, 8.438, 5.154], [6.57, 0.006, 9.597], [1.484, 5.181, 6.844], [7.299, 7.582, 7.432], [4.605, 6.865, 18.878], [7.796, 9.526, 9.176], [9.816, 3.841, 11.854], [5.354, 0.035, 5.813], [5.672, 9.74, 13.414], [2.321, 7.546, 5.776], [4.608, 1.954, 16.247], [1.102, 5.891, 14.275], [3.628, 4.321, 23.795], [6.073, 7.815, 23.843], [10.316, 0.758, 17.108], [6.393, 6.063, 22.03], [7.51, 0.815, 22.31], [2.238, 9.507, 17.952], [3.672, 6.06, 21.834], [2.456, 7.791, 20.175], [7.505, 4.494, 20.245], [8.927, 9.563, 21.834], [7.51, 4.314, 22.316], [8.881, 7.815, 23.791], [3.627, 0.816, 23.786], [2.261, 7.812, 22.312], [6.068, 0.811, 23.835], [0.393, 2.692, 17.544], [7.479, 7.852, 20.109], [7.066, 10.332, 15.647], [8.494, 9.544, 19.61], [1.161, 8.119, 13.103], [8.874, 0.817, 23.787], [2.271, 5.891, 11.818], [2.7, 6.033, 19.123], [10.175, 6.063, 23.42], [4.275, 9.533, 15.931], [2.261, 4.314, 22.317], [4.926, 9.561, 23.414], [6.392, 2.565, 22.028], [1.147, 9.564, 22.032], [4.953, 3.798, 16.835], [6.523, 7.148, 17.179], [6.072, 4.31, 23.846], [2.249, 4.316, 20.254], [8.92, 2.568, 21.834], [4.924, 6.062, 23.422], [2.258, 0.815, 22.315], [3.671, 2.571, 21.836], [9.598, 5.307, 19.815], [7.513, 7.813, 22.316], [3.281, 2.683, 19.635], [1.142, 6.062, 22.025], [2.67, 0.778, 20.246], [10.406, 9.373, 19.321], [6.586, 7.366, 14.276], [7.108, 2.623, 19.407], [8.879, 4.321, 23.792], [3.674, 9.561, 21.83], [1.141, 2.564, 22.025], [5.046, 9.944, 18.635], [8.546, 6.086, 18.401], [2.09, 2.122, 18.193], [9.406, 3.544, 18.73], [0.809, 6.108, 16.229], [9.101, 8.753, 14.352], [10.174, 9.562, 23.421], [8.267, 4.509, 16.901], [0.823, 7.811, 23.842], [0.817, 0.815, 23.844], [4.923, 2.564, 23.421], [7.002, 4.0, 15.368], [0.822, 4.311, 23.842], [8.395, 9.632, 17.605], [3.63, 7.814, 23.784], [3.374, 9.535, 19.608], [10.172, 2.564, 23.419], [6.501, 6.382, 19.025], [5.411, 7.668, 11.811], [5.438, 0.287, 16.861], [6.397, 9.562, 22.022], [8.92, 6.065, 21.834], [10.161, 10.11, 12.674], [7.68, 10.395, 13.489], [10.443, 7.955, 16.748], [3.114, 9.642, 14.043], [4.439, 7.365, 16.398], [8.518, 0.88, 16.411], [1.028, 4.196, 16.536], [7.27, 1.758, 17.522], [0.512, 9.497, 17.6], [10.454, 1.558, 11.181], [4.657, 5.303, 15.644], [5.221, 2.353, 19.253], [8.591, 3.206, 14.045], [7.711, 0.83, 20.138], [9.164, 5.866, 15.82], [5.984, 5.316, 13.929], [0.649, 5.886, 18.813], [8.264, 7.893, 16.137], [8.913, 1.158, 14.602], [4.056, 7.69, 14.152], [6.518, 4.415, 18.009]]}, "structure_after_r2SCAN": {"cell_angstrom": [10.5, 10.5, 29.0], "elements": "Si Si O O Si O O Si O Si Si Si O O O O Si Si O O O O Si O O O O O Si O Si O O O O O Si O Si O Si O O O O O O O O O Si O Si Si Si Si O Si O O O O O Si Si O O O O O O Si O O O O O O Hf O O O O O Hf O O Hf O Hf O O Hf O O O Hf Hf O Hf Hf O O Hf O O O O Hf Hf O Hf Hf Hf O O O O Hf O O O O O O O Hf O Hf Hf O O Hf O O O O Hf Hf Hf O Hf O O O Lu O Lu Lu Ti O O Ti O O O Lu O O Lu O Lu O O O", "tags": "100111101110010111010010101001011010100111000111111010001110000100111010112212212112222221111121121222211212222121211112221111112122212121211122111111111111111111111", "positions_angstrom": [[1.153, 6.464, 12.715], [10.06, 7.42, 6.252], [2.42, 7.739, 7.391], [3.59, 7.933, 9.675], [0.757, 0.247, 11.67], [0.706, 3.466, 9.453], [6.43, 3.309, 10.482], [6.4, 3.985, 6.799], [5.273, 9.699, 10.011], [3.056, 1.785, 11.645], [6.234, 2.101, 11.572], [7.18, 6.887, 5.946], [9.618, 8.591, 7.304], [3.437, 9.336, 11.925], [2.889, 2.609, 8.315], [0.992, 9.857, 10.315], [10.113, 2.9, 10.486], [7.646, 3.928, 9.575], [6.654, 5.325, 5.856], [2.041, 0.836, 12.596], [2.307, 5.9, 5.595], [6.117, 7.909, 5.216], [3.416, 4.661, 11.518], [0.992, 3.598, 6.789], [3.969, 4.425, 9.98], [8.722, 7.001, 5.387], [8.028, 5.065, 12.987], [6.251, 1.048, 8.363], [8.091, 9.01, 7.669], [7.018, 0.784, 10.942], [3.432, 8.661, 8.241], [2.619, 1.232, 10.214], [1.168, 9.705, 14.924], [0.709, 1.144, 8.236], [8.762, 2.757, 9.626], [4.889, 4.062, 7.368], [9.032, 5.256, 11.763], [2.571, 5.163, 8.07], [4.986, 8.916, 5.841], [4.683, 4.729, 12.464], [1.742, 0.3, 9.222], [10.203, 6.336, 11.929], [0.806, 8.001, 5.348], [0.138, 6.085, 7.013], [6.625, 2.439, 6.218], [7.044, 2.188, 12.958], [9.297, 2.842, 16.117], [3.781, 4.246, 18.197], [4.664, 1.728, 11.823], [8.269, 5.252, 10.319], [4.406, 8.632, 10.904], [2.778, 10.134, 8.234], [0.153, 9.061, 13.872], [1.266, 2.675, 8.124], [3.678, 4.028, 8.435], [6.469, 0.862, 6.738], [2.557, 3.293, 11.873], [5.48, 8.1, 13.353], [2.563, 6.593, 17.061], [7.447, 4.266, 7.998], [7.717, 10.283, 6.682], [4.834, 8.659, 7.447], [3.55, 8.438, 5.154], [6.573, -0.001, 9.59], [1.484, 5.181, 6.844], [7.299, 7.582, 7.432], [4.63, 6.8, 18.801], [7.802, 9.522, 9.172], [9.83, 3.789, 11.834], [5.354, 0.035, 5.813], [5.693, 9.697, 13.367], [2.321, 7.546, 5.776], [4.681, 1.881, 16.186], [1.143, 5.828, 14.193], [3.634, 4.232, 23.711], [6.079, 7.726, 23.758], [10.342, 0.682, 17.086], [6.398, 5.974, 21.946], [7.515, 0.726, 22.226], [2.252, 9.427, 17.882], [3.678, 5.971, 21.75], [2.474, 7.697, 20.095], [7.525, 4.428, 20.168], [8.932, 9.474, 21.749], [7.516, 4.225, 22.232], [8.886, 7.726, 23.707], [3.632, 0.727, 23.701], [2.267, 7.723, 22.228], [6.074, 0.722, 23.751], [0.434, 2.626, 17.487], [7.485, 7.762, 20.034], [7.109, 10.255, 15.594], [8.504, 9.448, 19.552], [1.192, 8.073, 13.033], [8.88, 0.728, 23.703], [2.337, 5.884, 11.762], [2.73, 5.936, 19.05], [10.18, 5.974, 23.335], [4.32, 9.481, 15.891], [2.267, 4.225, 22.232], [4.932, 9.472, 23.33], [6.397, 2.476, 21.944], [1.152, 9.475, 21.948], [5.009, 3.731, 16.76], [6.549, 7.055, 17.106], [6.078, 4.221, 23.762], [2.265, 4.214, 20.164], [8.926, 2.479, 21.75], [4.929, 5.972, 23.338], [2.264, 0.726, 22.231], [3.677, 2.482, 21.752], [9.618, 5.253, 19.747], [7.519, 7.724, 22.232], [3.324, 2.592, 19.55], [1.148, 5.973, 21.941], [2.688, 0.695, 20.158], [10.416, 9.257, 19.281], [6.643, 7.329, 14.195], [7.148, 2.539, 19.347], [8.884, 4.232, 23.708], [3.68, 9.472, 21.746], [1.147, 2.474, 21.941], [5.064, 9.86, 18.574], [8.569, 6.029, 18.329], [2.14, 2.053, 18.093], [9.443, 3.489, 18.665], [0.852, 6.035, 16.154], [9.147, 8.664, 14.292], [10.179, 9.473, 23.337], [8.315, 4.436, 16.855], [0.829, 7.722, 23.758], [0.823, 0.726, 23.76], [4.929, 2.474, 23.337], [7.042, 3.935, 15.328], [0.827, 4.222, 23.758], [8.426, 9.552, 17.546], [3.636, 7.725, 23.7], [3.386, 9.447, 19.536], [10.178, 2.475, 23.335], [6.516, 6.284, 18.958], [5.424, 7.646, 11.755], [5.491, 0.217, 16.818], [6.403, 9.473, 21.938], [8.926, 5.976, 21.75], [10.183, 10.057, 12.634], [7.718, 10.311, 13.46], [10.475, 7.876, 16.692], [3.154, 9.603, 14.021], [4.468, 7.301, 16.375], [8.566, 0.806, 16.36], [1.056, 4.132, 16.473], [7.331, 1.683, 17.466], [0.518, 9.408, 17.569], [10.443, 1.508, 11.141], [4.694, 5.251, 15.594], [5.267, 2.257, 19.166], [8.644, 3.151, 14.01], [7.726, 0.733, 20.06], [9.216, 5.776, 15.765], [6.03, 5.271, 13.896], [0.671, 5.798, 18.739], [8.301, 7.81, 16.088], [8.958, 1.085, 14.543], [4.097, 7.639, 14.103], [6.564, 4.329, 17.944]]}, "run_times": ["melt and quench of 2 cells with the learned potential PET-MAD, 64 runs (165 atoms): 2,186 to 5,502 s each on 4 vCPUs (AMD EPYC, Intel Xeon).", "r²SCAN relaxation, 128 runs (165 atoms): 105 to 862 s each on 16 vCPUs (AMD EPYC, Intel Xeon).", "HSE06 single point, 4 runs (165 atoms): 472 to 562 s each on 16 vCPUs (AMD EPYC)."]}